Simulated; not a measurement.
{"formula": "V2N", "space_group": "P-31m", "property": "dilute substitutional solute", "of": {"solute": "S"}, "method": {"name": "r²SCAN supercell, relaxed in a fixed cell and corrected for its strain", "program": "dft", "known_error": "In pure non-magnetic metals, plain r²SCAN missed 22 measured heats of solution by 0.13 eV on average and up to 0.5, 32 changes of volume by 0.6 Å³ and up to 3.8, with transition metals' the worst, and 18 bindings with a vacancy by 0.07 eV and up to 0.2, and all three heats at saturation were 0.3 to 0.7 eV too high; no compound was checked."}, "notes": ["One atom of S took the place of one of N or V in a supercell of 72 atoms that repeats every 9.7 Å, and the atoms were relaxed in the fixed cell. Each of three unlike sites was calculated.", "An element's sites are numbered in the order in which the structure lists them."], "structure": {"cell": {"a": 4.874, "c": 4.519}, "sites": [["V", "6k", 0.3371, 0, 0.2455], ["N", "1a", 0, 0, 0], ["N", "2d", "1/3", "2/3", 0.5]], "relaxed_in": "r²SCAN", "starting_structure": "a calculated one from the Materials Project"}, "values": {"replaces": "N", "site": ["N", "2d", "1/3", "2/3", 0.5], "heat_of_solution_from_its_element_eV": -0.01, "chemical_potential_of_the_replaced_atom_for_that_heat_from_its_element_eV": -3.22, "heat_of_solution_at_saturation_eV": 2.6, "change_of_volume_Å3_per_solute_atom": 10.7}, "ground_state": {"method": "r²SCAN", "program": "dft", "energy_above_hull_meV_per_atom": 0, "magnetic_order": "none"}, "notes_on_the_results": {"notes": ["Its heat of solution on N2 is −0.01 eV, counted from orthorhombic S₈ (space group Fddd). That is for the growth of the host that favours the solute most, with a chemical potential, counted from the element at 0 K, of −3.22 eV for N, in equilibrium with solid V₈N from the Materials Project. The heat would be 0.09 eV on N1 and 2.69 eV on V, in the growth that favours each. So those differences needn't be site preferences. The S prefers the site of N2 to that of V by 3.24 eV where the host is grown poorest in N, and the site of N2 to that of V by 1.62 eV where it is poorest in V. At saturation the heat on N2 is 2.60 eV, with chemical potentials, counted from the elements at 0 K, of −2.61 eV for S and −3.22 eV for N, in equilibrium with solid V₈N from the Materials Project and solid VS from the Materials Project. The higher the heat at saturation, the less dissolves.", "With the S on N2, relaxing moves the nearest atoms: 6 V by 0.18 Å outwards. The S stays on the site, and as nearest neighbours has 6 V at 2.16 Å. By the cell's stress and the host's bulk modulus, each atom of S would swell the crystal by 10.7 Å³, or 103% of a mean atom's volume. For the fixed cell's strain, 0.09 eV has been taken off its energy there. For a large misfit, larger cells changed the heats by up to 0.2 eV in our three tests, and may change them by more. This state has no moments, and no run started with one on the solute.", "On N1 the S would change the volume by +11.8 Å³, and has 6 V at 2.14 Å. On V it would change the volume by +6.0 Å³, ends 0.92 Å off the site, and has 5 V at 2.20 to 2.63 Å and 2 N at 2.41 Å.", "No site between the atoms was calculated. Each cell was relaxed again after the S had been pushed 0.3 Å off its place, so that no symmetry could hold it. That gained no more than 0.02 eV. A lower form may still have been missed. Zero-point motion and the entropy of vibrations are left out."]}, "run_times": {"this_property": ["Choice of a supercell: 2 s on 16 vCPUs (AMD EPYC).", "r²SCAN single point, 3 runs (9 atoms, 1,536 k-points): 48 to 49 s each on 4 vCPUs (Intel Xeon), summing to 2.4 min.", "r²SCAN single point, 6 runs (72 atoms): from 45 s (3×3×3 k-mesh, spin-polarised) to 4.0 min (192 k-points) on 16 vCPUs, summing to 17 min.", "r²SCAN relaxation in a fixed cell, 9 runs (72 atoms, 3×3×3 k-mesh): from 19 s (4 steps) to 3.8 min (5 steps) on 16 vCPUs, summing to 12 min.", "Together these used 7.9 vCPU-hours.", "Its runs, timed or not, include those on the perfect crystal, but not any shared ones behind its elements' energies and its competing phases."]}}